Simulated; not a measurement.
{"formula": "CrVO5", "space_group": "Pnma", "property": "magnetic ground state among collinear orders", "method": {"name": "r²SCAN+U (U = 1 eV on Cr and 1 eV on V)", "program": "dft", "known_error": "On oxides and halides with a U in our tests, it told rightly whether a magnet has a net moment or is an antiferromagnet in 158 of 184, missed measured ordered moments by 0.3 μB on average, and gave an order to 10 of 11 that really have none. Its competing phases and elements may have used any of our builds. Put on one zero, their energies agreed within 0.13 meV per atom in nine of ten, but about one magnetic run in fifty ended in another state."}, "notes": ["The moments are spins alone, and a site's is that within a sphere whose radius is about 0.4 of its atom's shortest bond.", "A label such as O1 counts that element's sites, in the structure's order.", "A U can give moments to a compound with one d electron that really has none, as it does the metal SrVO₃, and VO₂, whose ions really pair."], "caution": "Some of these results are doubtful; see the notes after them.", "values": {"magnetic_order": "antiferromagnetic", "kind_of_order_is_decided_in_this_method": true, "net_moment_μB_per_formula_unit": 0.0, "site_moments_μB": {"Cr": [0.08, -0.08], "V": [0.65, -0.65], "O1": [0.12, -0.12], "O4": [0.02, -0.02]}, "list_of_orders": [{"order": "the ground state's order (spins opposed in none of the V–V pairs at 3.68 Å, half at 5.21 Å and half at 5.44 Å)", "energy_meV_per_magnetic_atom": -2.9}, {"order": "spins opposed in half of the V–V pairs at 3.68 Å, half at 5.21 Å and half at 5.44 Å", "energy_meV_per_magnetic_atom": -1.6}, {"order": "spins opposed in all of the V–V pairs at 3.68 Å, half at 5.21 Å and half at 5.44 Å", "energy_meV_per_magnetic_atom": -0.5}, {"order": "parallel spins", "energy_meV_per_magnetic_atom": 0}]}, "structure": {"cell": {"a": 7.355, "b": 6.558, "c": 7.669}, "sites": [["Cr", "4c", 0.122, 0.25, 0.1246], ["V", "4c", 0.3387, 0.25, 0.737], ["O", "4c", 0.1234, 0.25, 0.6921], ["O", "4c", 0.296, 0.25, 0.9932], ["O", "4c", 0.4399, 0.25, 0.4996], ["O", "8d", 0.1244, 0.0459, 0.25]], "relaxed_in": "r²SCAN+U (U = 1 eV on Cr and 1 eV on V)", "starting_structure": "a calculated one from the Alexandria database"}, "ground_state": {"method": "r²SCAN+U", "program": "dft", "energy_above_hull_meV_per_atom": 90}, "notes_on_the_results": {"notes": ["By their coarse meshes of k-points, the list's energies can be several meV off.", "Another structure of this formula, one built by analogy with a form of VMoO₅, in space group P4/n, lies 13 meV per atom below the crystal.", "Spins are parallel out to 3.68 Å, and opposed in half of the V–V pairs at 5.21 Å and in half at 5.44 Å. The spins form alternating (011) layers, 5.0 Å apart.", "This is the lowest state found from 14 collinear starts. The list's distances and energies, per V, are from rougher runs with fewer k-points, on the structure relaxed from parallel spins. With the full k-points, and relaxed only where that promised a gain, this state lies 2.9 meV per V below parallel spins. Relaxing this order promised next to no gain, so its structure is the one to which the parallel start relaxed. The list leaves out further states, from +2.4 up.", "The electrons with a U may settle in several states, and this is the lowest that a search found in this cell."]}}